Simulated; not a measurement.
{"formula": "Sr3Ag6Sb5", "space_group": "Pmmn", "property": "relaxed structure and formation energy", "method": {"name": "r²SCAN+rVV10", "program": "dft"}, "notes": ["A learned potential took the relaxation's first steps, and DFT finished it. No distortion of lower symmetry was looked for, except any that an order of spins or orbitals brings, so the crystal may be unstable against one.", "The values with spin–orbit coupling rest on a further run, with no atom moved. All the others leave it out.", "The hull is built from a list of measured and predicted phases of these elements, in the same method. Most of those were relaxed by a learned potential and then loosely by DFT, which in a few left the potential's cell as it was.", "In our tests the cohesive energies of 22 transition metals missed by 0.4 eV per atom on average, and a compound carries its elements' errors in proportion.", "The states at the Fermi level are averaged over about 0.1 eV.", "A label such as Sr1 counts that element's sites, in the structure's order.", "The formation energy is relative to fcc Sr (ferromagnetic in r²SCAN+rVV10, unlike the real metal; the moments lower that metal by about 8 meV per Sr atom), fcc Ag and rhombohedral Sb.", "Our list of phases has no other structure of this formula, so none was compared."], "structure": {"origin_choice": 2, "cell": {"a": 4.547, "b": 13.702, "c": 11.287}, "sites": [["Sr", "2a", 0.25, 0.25, 0.2438], ["Sr", "4e", 0.25, 0.5782, 0.2486], ["Ag", "2b", 0.25, 0.75, 0.0122], ["Ag", "2b", 0.25, 0.75, 0.4848], ["Ag", "4e", 0.25, 0.0924, 0.9928], ["Ag", "4e", 0.25, 0.5747, 0.6185], ["Sb", "2a", 0.25, 0.25, 0.8325], ["Sb", "4e", 0.25, 0.1185, 0.5196], ["Sb", "4e", 0.25, 0.585, 0.8595]], "relaxed_in": "r²SCAN+rVV10", "before_relaxation": {"source": "a calculated one from the Alexandria database", "space_group": "Pmmn", "origin_choice": 2, "cell": {"a": 4.63, "b": 13.914, "c": 11.31}, "sites": [["Sr", "2a", 0.25, 0.25, 0.2432], ["Sr", "4e", 0.25, 0.5758, 0.2482], ["Ag", "2b", 0.25, 0.75, 0.0163], ["Ag", "2b", 0.25, 0.75, 0.4794], ["Ag", "4e", 0.25, 0.0939, 0.9917], ["Ag", "4e", 0.25, 0.5753, 0.6183], ["Sb", "2a", 0.25, 0.25, 0.8273], ["Sb", "4e", 0.25, 0.1176, 0.5193], ["Sb", "4e", 0.25, 0.5855, 0.862]]}}, "values": {"formation_energy_eV_per_atom": -0.529, "energy_above_hull_meV_per_atom": 31, "cohesive_energy_eV_per_atom": 3.3, "band_gap_eV": 0.0, "states_at_fermi_level_per_eV_per_atom": 0.3, "unenhanced_sommerfeld_coefficient_mJ_per_K2_per_mol_of_atoms": 0.71, "density_g_per_cm3": 7.17, "volume_Å3_per_atom": 25.12, "magnetic_order": "none", "formation_energy_with_spin_orbit_eV_per_atom": -0.53, "band_gap_with_spin_orbit_eV": 0.0, "states_at_fermi_level_with_spin_orbit_per_eV_per_atom": 0.29, "dimensions_of_bonding": 3, "is_polar": false, "nearest_neighbours_Å": {"Ag–Sb": 2.72, "Ag–Ag": 2.84, "Sr–Sb": 3.4}, "neighbours": {"Sr1": "6 Sb (4 at 3.41 and 2 at 3.60 Å) and 10 Ag at 3.56 to 3.82 Å", "Sr2": "6 Sb (2 at 3.40, 2 at 3.41 and 2 at 3.51 Å) and 7 Ag at 3.44 to 3.71 Å [1 more Sb at 4.08 Å]", "Ag1": "4 Sb (2 at 2.84 and 2 at 2.87 Å), 4 Ag at 3.14 Å and 4 Sr (2 at 3.56 and 2 at 3.68 Å)", "Ag2": "2 Ag at 2.84 Å, 4 Sb at 2.90 Å and 4 Sr (2 at 3.56 and 2 at 3.82 Å)", "Ag3": "4 Sb (3 at 2.82 and 1 at 2.86 Å), 4 Ag (2 at 3.14 and 2 at 3.41 Å) and 4 Sr (2 at 3.55, 1 at 3.56 and 1 at 3.71 Å)", "Ag4": "4 Sb (1 at 2.72, 2 at 2.82 and 1 at 2.87 Å), 1 Ag at 2.84 Å and 4 Sr (2 at 3.44 and 2 at 3.65 Å)", "Sb1": "4 Ag (2 at 2.82 and 2 at 2.87 Å) and 4 Sr at 3.40 Å", "Sb2": "5 Ag (2 at 2.82, 1 at 2.87 and 2 at 2.90 Å), 3 Sr (2 at 3.51 and 1 at 3.60 Å) and 1 Sb at 3.60 Å [1 more Sr at 4.08 Å]", "Sb3": "5 Ag at 2.72 to 2.86 Å and 4 Sr at 3.41 Å"}, "lowest_mixture_of_other_formulas": [{"formula": "SrAgSb", "space_group": "P6_3/mmc", "share_of_atoms": 0.643, "formation_energy_eV_per_atom": -0.87, "structure_is_by_analogy": true}, {"formula": "Ag", "share_of_atoms": 0.214}, {"formula": "Sb", "share_of_atoms": 0.143}], "energy_above_that_mixture_meV_per_atom": 31}, "notes_on_the_results": {"notes": ["No lower state came from starting with parallel spins."], "on_the_method": {"known_error": "On compounds with a large volume per atom in our tests, it missed measured formation enthalpies by 0.06 eV per atom and volumes by 1.7% on average. Its competing phases and elements may have used any of our builds. Put on one zero, their energies agreed within 0.13 meV per atom in nine of ten, but about one magnetic run in fifty ended in another state."}}, "run_times": {"relaxation_and_ground_state": ["The learned potential PET-MAD, first guess at the structure, which DFT may not use (28 atoms): 12 s on 4 vCPUs (Intel Xeon).", "r²SCAN+rVV10 single point, 5 runs (28 atoms): from 7 s (60 k-points, light settings) to 59 s (144 k-points) on 16 vCPUs, summing to 2.0 min.", "r²SCAN+rVV10 relaxation (28 atoms, 72 k-points, 6 steps): 24 s on 16 vCPUs (AMD EPYC).", "r²SCAN+rVV10 single point with band energies (28 atoms, 72 k-points, bands at 82 k-points): 36 s on 16 vCPUs (AMD EPYC).", "r²SCAN+rVV10 single point with density of states (28 atoms, 32 k-points, 256-point k-mesh for the density of states): 61 s on 16 vCPUs (Intel Xeon).", "r²SCAN+rVV10+SOC single point with density of states (28 atoms, 32 k-points, 256-point k-mesh for the density of states): 70 s on 16 vCPUs (AMD EPYC).", "Together these used 84 vCPU-minutes."]}}